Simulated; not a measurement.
{"formula": "CrB", "space_group": "Cmcm", "property": "relaxed structure and ground state", "method": {"name": "AM05", "program": "VASP 6.6.1", "in_general": "The crystal is relaxed with density functional theory in VASP, a plane-wave PAW code, using AM05, a GGA functional, with spin. DFT starts from a learned potential's guess (PET-MAD or PET-OMat) where that lies near the starting structure, and from the starting structure too where the guess goes far. A few collinear magnetic orders are tried wherever a moment survives, and the relaxation keeps the starting symmetry unless such an order lowers it. All this is at 0 K, for perfectly ordered crystals, without zero-point energy, spin–orbit coupling, a Hubbard U or long-range dispersion forces. VASP gives the energies, forces and stresses, and our own optimiser moves the atoms and the cell, with the stress corrected for the finite cutoff."}, "values": {"volume_Å3_per_atom": 8.11, "density_g_per_cm3": 6.43, "formation_energy_eV_per_atom": -0.599, "band_gap_eV": 0.0, "magnetic_order": "none"}, "structure": {"cell": {"a": 2.888, "b": 7.768, "c": 2.892}, "sites": [["Cr", "4c", 0, 0.1455, 0.25], ["B", "4c", 0, 0.4347, 0.25]], "relaxed_in": "AM05", "starting_structure": "a measured one from the Crystallography Open Database", "before_relaxation": {"space_group": "Cmcm", "cell": {"a": 2.969, "b": 7.858, "c": 2.932}, "sites": [["Cr", "4c", 0, 0.1445, 0.25], ["B", "4c", 0, 0.435, 0.25]]}}, "measured": ["Measured at an unlisted temperature: a = 2.969 Å, b = 7.858 Å and c = 2.932 Å (Wyckoff, Crystal Structures, volume 1, 1963; COD 9008948). The relaxed volume is 5.2% smaller. In the measured cell, the relaxed fractional coordinates put every atom within 0.01 Å of its measured place."], "notes_on_the_results": {"notes": ["Relaxed CrB: space group Cmcm, 4 atoms in the primitive cell, 8.11 Å³ per atom, 6.43 g/cm³", "Neighbours: Cr has 7 B (4 at 2.14, 2 at 2.18 and 1 at 2.25 Å) and 10 Cr (4 at 2.61, 2 at 2.68 and 4 at 2.89 Å). B has 2 B at 1.77 Å (110° apart) and 7 Cr (4 at 2.14, 2 at 2.18 and 1 at 2.25 Å).", "Formation energy: −0.599 eV per atom, from bcc Cr (space group Im-3m) and α-rhombohedral B (space group R-3m).", "Magnetism: no moments. No lower state came from starting with parallel or opposed spins.", "Band gap (AM05): none, so it is a metal. The density of states at the Fermi level, averaged over about 0.1 eV, is 0.67 per eV per atom."]}, "run_times": {"this_calculation": ["VASP, AM05 single point, 19 runs (light settings): from 9 s (4 atoms, 756 k-points) to 96 s (8 atoms, 378 k-points, spin-polarised) on 16 vCPUs, summing to 13 min.", "The learned potential PET-OMat, finite-difference Hessian to precondition DFT's relaxation, 2 runs (4 atoms): 8 s each on 4 vCPUs (Intel Xeon).", "VASP, AM05 relaxation, 2 runs (4 atoms, 3 steps): 48 s (576 k-points) and 2.3 min (3,600 k-points) on 16 vCPUs (AMD EPYC).", "VASP, AM05 single point with band energies (4 atoms, 1,350 k-points, bands at 550 k-points): 34 s on 16 vCPUs (Intel Xeon).", "Together these used 4.6 vCPU-hours."]}}